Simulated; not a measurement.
{"series": "the step X• + HF → X–F + H (X is the site's own atom), at the dangling bonds in a stack of Si₂N₂O on Si(001)", "what_changes": "the site", "about": "These values are gathered from the members' own records, and the series may have further members that aren't given here. A pair of members is compared in the methods that have both. The methods disagree on it if two put it in opposite orders, each by more than any stated margin, and it's otherwise too close to tell if one is within that margin. Signs are counted likewise. A percentage is null where the mean size is within the margin. Agreement between methods doesn't show that they're right.", "quantities": [{"quantity": "the barrier from the start, in eV", "methods_and_checks": ["Plane-wave PAW DFT, with waves that fade out about a cutoff of 510 eV and end at 561, the one k-point (¼, ¼, ¼) and 0.01 eV of Gaussian smearing. A learned potential proposed each route, and r²SCAN and HSE06 each relaxed its ends and its elastic band, unless a member's note says otherwise. The other hybrids are single points on HSE06's path, and the other functionals on r²SCAN's. Each member has its own lowest route, so the partner atoms can differ, as well as what the series changes. A route has a start and an end. Each is this route's own local minimum, with the reactants or the products side by side, and their lowest form can lie well under it. A site alone was relaxed once from the clean stack's structure, with no search for lower forms. Against 10 measured activation energies of H₂'s reaction with dangling bonds and of the H's loss, with zero-point terms, HSE06 was 0.35 eV off on average (16% of their size). That missed our marks, but beat predicting no change between like cases. The others' mean misses were: HISS 0.36 eV (17%), r²SCAN 0.39 eV (18%). At the Si and Ge of a channel, its barriers counted from H₂ in the gas were on average 0.33 eV too low (21%), and its energies to free an H atom 0.48 eV too high (18%). Some of the measured barriers count from H₂ dissolved in the oxide, which could move that first error by 0.1 eV (6%) either way. Those are all in Si, SiGe, SiC or SiO₂, and no other material's, passivant's or step's energy was checked."], "members": [{"member": "a dangling bond on Si, backed by three Si (a centre of the Pb family), at H119, 0.8 Å into the Si from interface 1, Si(001) under Si₂N₂O", "note": "In HSE06 and r²SCAN the H that is given off ends bonded to Si118, and not as a free atom. In HSE06 and r²SCAN the program warned that an end may lie above its minimum, which would make the barrier from it too low. In HSE06 the path dips at least 0.18 eV under its start on that side of the top, so the barrier from that dip is higher. In r²SCAN the path dips at least 0.19 eV under its start on that side of the top, so the barrier from that dip is higher.", "HSE06": 0.84, "HISS": 0.93, "LC-ωPBE": 0.94, "r²SCAN": 0.82, "r²SCAN+rVV10": 0.83, "RPBE": 0.75}, {"member": "a dangling bond on Si, backed by three Si, at H120, 1.0 Å into the Si from interface 2, Si(001) under Si₂N₂O", "note": "In HSE06 and r²SCAN the H that is given off ends bonded to Si2, and not as a free atom. In HSE06 the program warned that an end may lie above its minimum, which would make the barrier from it too low."}, {"member": "a dangling bond on Si, backed by two N and one O, at H176, 3.4 Å into the amorphous Si₂N₂O from interface 2, Si(001) under Si₂N₂O", "note": "In HSE06 and r²SCAN the H that is given off ends bonded to Si10, and not as a free atom. In HSE06 and r²SCAN the program warned that an end may lie above its minimum, which would make the barrier from it too low. In HSE06 the path passes a well of at least 0.96 eV, so it is more than one step, and only one of its tops was climbed. In HSE06 the path dips at least 0.32 eV under its start on that side of the top, so the barrier from that dip is higher. In r²SCAN the path from the start has to climb at least 1.47 eV out of a well past the top, which is more than its barrier. So no rate is given that way. In r²SCAN the path passes a well of at least 1.47 eV, so it is more than one step, and only one of its tops was climbed. In r²SCAN another route's start, with the reactants placed otherwise, lies 0.18 eV under this one's, so the barrier from there is that much higher.", "HSE06": 1.16, "HISS": 1.34, "LC-ωPBE": 1.41, "r²SCAN": 0.93, "r²SCAN+rVV10": 0.93, "RPBE": 0.79}, {"member": "a dangling bond on Si, backed by two N and one O, at H178, 3.5 Å into the amorphous Si₂N₂O from interface 1, Si(001) under Si₂N₂O", "note": "In HSE06 and r²SCAN the H that is given off ends bonded to Si197, and not as a free atom. In HSE06 and r²SCAN the program warned that an end may lie above its minimum, which would make the barrier from it too low.", "HSE06": 0.98, "LC-ωPBE": 0.99, "r²SCAN": 0.9, "RPBE": 0.88}]}, {"quantity": "the reverse barrier, in eV", "methods_and_checks": ["Plane-wave PAW DFT, with waves that fade out about a cutoff of 510 eV and end at 561, the one k-point (¼, ¼, ¼) and 0.01 eV of Gaussian smearing. A learned potential proposed each route, and r²SCAN and HSE06 each relaxed its ends and its elastic band, unless a member's note says otherwise. The other hybrids are single points on HSE06's path, and the other functionals on r²SCAN's. Each member has its own lowest route, so the partner atoms can differ, as well as what the series changes. A route has a start and an end. Each is this route's own local minimum, with the reactants or the products side by side, and their lowest form can lie well under it. A site alone was relaxed once from the clean stack's structure, with no search for lower forms. Against 10 measured activation energies of H₂'s reaction with dangling bonds and of the H's loss, with zero-point terms, HSE06 was 0.35 eV off on average (16% of their size). That missed our marks, but beat predicting no change between like cases. The others' mean misses were: HISS 0.36 eV (17%), r²SCAN 0.39 eV (18%). At the Si and Ge of a channel, its barriers counted from H₂ in the gas were on average 0.33 eV too low (21%), and its energies to free an H atom 0.48 eV too high (18%). Some of the measured barriers count from H₂ dissolved in the oxide, which could move that first error by 0.1 eV (6%) either way. Those are all in Si, SiGe, SiC or SiO₂, and no other material's, passivant's or step's energy was checked."], "members": [{"member": "a dangling bond on Si, backed by three Si (a centre of the Pb family), at H119, 0.8 Å into the Si from interface 1, Si(001) under Si₂N₂O", "note": "In HSE06 and r²SCAN the H that is given off ends bonded to Si118, and not as a free atom. In HSE06 and r²SCAN the program warned that an end may lie above its minimum, which would make the barrier from it too low. In HSE06 the path dips at least 0.18 eV under its start on that side of the top, so the barrier from that dip is higher. In r²SCAN the path dips at least 0.19 eV under its start on that side of the top, so the barrier from that dip is higher.", "HSE06": 1.83, "HISS": 2.12, "LC-ωPBE": 2.13, "r²SCAN": 1.84, "r²SCAN+rVV10": 1.81, "RPBE": 1.53}, {"member": "a dangling bond on Si, backed by three Si, at H120, 1.0 Å into the Si from interface 2, Si(001) under Si₂N₂O", "note": "In HSE06 and r²SCAN the H that is given off ends bonded to Si2, and not as a free atom. In HSE06 the program warned that an end may lie above its minimum, which would make the barrier from it too low.", "HSE06": 1.52, "HISS": 1.75, "LC-ωPBE": 1.77, "r²SCAN": 1.62, "r²SCAN+rVV10": 1.63, "RPBE": 1.32}, {"member": "a dangling bond on Si, backed by two N and one O, at H176, 3.4 Å into the amorphous Si₂N₂O from interface 2, Si(001) under Si₂N₂O", "note": "In HSE06 and r²SCAN the H that is given off ends bonded to Si10, and not as a free atom. In HSE06 and r²SCAN the program warned that an end may lie above its minimum, which would make the barrier from it too low. In HSE06 the path passes a well of at least 0.96 eV, so it is more than one step, and only one of its tops was climbed. In HSE06 the path dips at least 0.32 eV under its start on that side of the top, so the barrier from that dip is higher. In r²SCAN the path from the start has to climb at least 1.47 eV out of a well past the top, which is more than its barrier. So no rate is given that way. In r²SCAN the path passes a well of at least 1.47 eV, so it is more than one step, and only one of its tops was climbed. In r²SCAN another route's start, with the reactants placed otherwise, lies 0.18 eV under this one's, so the barrier from there is that much higher.", "HSE06": 2.25, "HISS": 2.56, "LC-ωPBE": 2.5, "r²SCAN": 2.1, "r²SCAN+rVV10": 2.08, "RPBE": 1.74}, {"member": "a dangling bond on Si, backed by two N and one O, at H178, 3.5 Å into the amorphous Si₂N₂O from interface 1, Si(001) under Si₂N₂O", "note": "In HSE06 and r²SCAN the H that is given off ends bonded to Si197, and not as a free atom. In HSE06 and r²SCAN the program warned that an end may lie above its minimum, which would make the barrier from it too low.", "HSE06": 1.52, "HISS": 1.58, "LC-ωPBE": 1.46, "r²SCAN": 1.54, "r²SCAN+rVV10": 1.51, "RPBE": 1.43}], "agreement": {"margin": 0.05, "all methods": {"on_each_member's_sign": {"agree": 4, "disagree": 0}, "on_each_pair's_order": {"agree": 5, "disagree": 1}}, "HISS against HSE06": {"on_each_member's_sign": {"agree": 4, "disagree": 0}, "on_each_pair's_order": {"agree": 5, "disagree": 0, "too_close_to_tell": 1}, "mean_difference": 0.223, "mean_absolute_difference_as_percent_of_the_mean_size": 12.5, "mean_absolute_difference_in_changes_between_members_as_percent_of_their_mean_size": 32.4}, "LC-ωPBE against HSE06": {"on_each_member's_sign": {"agree": 4, "disagree": 0}, "on_each_pair's_order": {"agree": 5, "disagree": 0, "too_close_to_tell": 1}, "mean_difference": 0.185, "mean_absolute_difference_as_percent_of_the_mean_size": 12.1, "mean_absolute_difference_in_changes_between_members_as_percent_of_their_mean_size": 43.2}, "r²SCAN against HSE06": {"on_each_member's_sign": {"agree": 4, "disagree": 0}, "on_each_pair's_order": {"agree": 5, "disagree": 0, "too_close_to_tell": 1}, "mean_difference": -0.005, "mean_absolute_difference_as_percent_of_the_mean_size": 3.9, "mean_absolute_difference_in_changes_between_members_as_percent_of_their_mean_size": 30.4}, "r²SCAN+rVV10 against HSE06": {"on_each_member's_sign": {"agree": 4, "disagree": 0}, "on_each_pair's_order": {"agree": 5, "disagree": 0, "too_close_to_tell": 1}, "mean_difference": -0.0225, "mean_absolute_difference_as_percent_of_the_mean_size": 4.4, "mean_absolute_difference_in_changes_between_members_as_percent_of_their_mean_size": 34.0}, "RPBE against HSE06": {"on_each_member's_sign": {"agree": 4, "disagree": 0}, "on_each_pair's_order": {"agree": 5, "disagree": 0, "too_close_to_tell": 1}, "mean_difference": -0.275, "mean_absolute_difference_as_percent_of_the_mean_size": 15.4, "mean_absolute_difference_in_changes_between_members_as_percent_of_their_mean_size": 54.4}}}, {"quantity": "the reaction energy, in eV", "methods_and_checks": ["Plane-wave PAW DFT, with waves that fade out about a cutoff of 510 eV and end at 561, the one k-point (¼, ¼, ¼) and 0.01 eV of Gaussian smearing. A learned potential proposed each route, and r²SCAN and HSE06 each relaxed its ends and its elastic band, unless a member's note says otherwise. The other hybrids are single points on HSE06's path, and the other functionals on r²SCAN's. Each member has its own lowest route, so the partner atoms can differ, as well as what the series changes. A route has a start and an end. Each is this route's own local minimum, with the reactants or the products side by side, and their lowest form can lie well under it. A site alone was relaxed once from the clean stack's structure, with no search for lower forms. Against 10 measured activation energies of H₂'s reaction with dangling bonds and of the H's loss, with zero-point terms, HSE06 was 0.35 eV off on average (16% of their size). That missed our marks, but beat predicting no change between like cases. The others' mean misses were: HISS 0.36 eV (17%), r²SCAN 0.39 eV (18%). At the Si and Ge of a channel, its barriers counted from H₂ in the gas were on average 0.33 eV too low (21%), and its energies to free an H atom 0.48 eV too high (18%). Some of the measured barriers count from H₂ dissolved in the oxide, which could move that first error by 0.1 eV (6%) either way. Those are all in Si, SiGe, SiC or SiO₂, and no other material's, passivant's or step's energy was checked."], "members": [{"member": "a dangling bond on Si, backed by three Si (a centre of the Pb family), at H119, 0.8 Å into the Si from interface 1, Si(001) under Si₂N₂O", "note": "In HSE06 and r²SCAN the H that is given off ends bonded to Si118, and not as a free atom. In HSE06 and r²SCAN the program warned that an end may lie above its minimum, which would make the barrier from it too low. In HSE06 the path dips at least 0.18 eV under its start on that side of the top, so the barrier from that dip is higher. In r²SCAN the path dips at least 0.19 eV under its start on that side of the top, so the barrier from that dip is higher.", "HSE06": -0.99, "HISS": -1.2, "LC-ωPBE": -1.2, "r²SCAN": -1.01, "r²SCAN+rVV10": -0.97, "RPBE": -0.77}, {"member": "a dangling bond on Si, backed by three Si, at H120, 1.0 Å into the Si from interface 2, Si(001) under Si₂N₂O", "note": "In HSE06 and r²SCAN the H that is given off ends bonded to Si2, and not as a free atom. In HSE06 the program warned that an end may lie above its minimum, which would make the barrier from it too low.", "HSE06": -0.45, "HISS": -0.56, "LC-ωPBE": -0.58, "r²SCAN": -0.58, "r²SCAN+rVV10": -0.58, "RPBE": -0.41}, {"member": "a dangling bond on Si, backed by two N and one O, at H176, 3.4 Å into the amorphous Si₂N₂O from interface 2, Si(001) under Si₂N₂O", "note": "In HSE06 and r²SCAN the H that is given off ends bonded to Si10, and not as a free atom. In HSE06 and r²SCAN the program warned that an end may lie above its minimum, which would make the barrier from it too low. In HSE06 the path passes a well of at least 0.96 eV, so it is more than one step, and only one of its tops was climbed. In HSE06 the path dips at least 0.32 eV under its start on that side of the top, so the barrier from that dip is higher. In r²SCAN the path from the start has to climb at least 1.47 eV out of a well past the top, which is more than its barrier. So no rate is given that way. In r²SCAN the path passes a well of at least 1.47 eV, so it is more than one step, and only one of its tops was climbed. In r²SCAN another route's start, with the reactants placed otherwise, lies 0.18 eV under this one's, so the barrier from there is that much higher.", "HSE06": -1.09, "HISS": -1.22, "LC-ωPBE": -1.1, "r²SCAN": -1.18, "r²SCAN+rVV10": -1.15, "RPBE": -0.95}, {"member": "a dangling bond on Si, backed by two N and one O, at H178, 3.5 Å into the amorphous Si₂N₂O from interface 1, Si(001) under Si₂N₂O", "note": "In HSE06 and r²SCAN the H that is given off ends bonded to Si197, and not as a free atom. In HSE06 and r²SCAN the program warned that an end may lie above its minimum, which would make the barrier from it too low.", "HSE06": -0.54, "HISS": -0.51, "LC-ωPBE": -0.47, "r²SCAN": -0.64, "r²SCAN+rVV10": -0.61, "RPBE": -0.55}], "agreement": {"margin": 0.05, "all methods": {"on_each_member's_sign": {"agree": 4, "disagree": 0}, "on_each_pair's_order": {"agree": 4, "disagree": 2}}, "HISS against HSE06": {"on_each_member's_sign": {"agree": 4, "disagree": 0}, "on_each_pair's_order": {"agree": 4, "disagree": 0, "too_close_to_tell": 2}, "mean_difference": -0.105, "mean_absolute_difference_as_percent_of_the_mean_size": 15.6, "mean_absolute_difference_in_changes_between_members_as_percent_of_their_mean_size": 31.2}, "LC-ωPBE against HSE06": {"on_each_member's_sign": {"agree": 4, "disagree": 0}, "on_each_pair's_order": {"agree": 4, "disagree": 2}, "mean_difference": -0.07, "mean_absolute_difference_as_percent_of_the_mean_size": 13.7, "mean_absolute_difference_in_changes_between_members_as_percent_of_their_mean_size": 40.5}, "r²SCAN against HSE06": {"on_each_member's_sign": {"agree": 4, "disagree": 0}, "on_each_pair's_order": {"agree": 6, "disagree": 0}, "mean_difference": -0.085, "mean_absolute_difference_as_percent_of_the_mean_size": 11.1, "mean_absolute_difference_in_changes_between_members_as_percent_of_their_mean_size": 14.3}, "r²SCAN+rVV10 against HSE06": {"on_each_member's_sign": {"agree": 4, "disagree": 0}, "on_each_pair's_order": {"agree": 5, "disagree": 0, "too_close_to_tell": 1}, "mean_difference": -0.06, "mean_absolute_difference_as_percent_of_the_mean_size": 9.1, "mean_absolute_difference_in_changes_between_members_as_percent_of_their_mean_size": 19.4}, "RPBE against HSE06": {"on_each_member's_sign": {"agree": 4, "disagree": 0}, "on_each_pair's_order": {"agree": 6, "disagree": 0}, "mean_difference": 0.0975, "mean_absolute_difference_as_percent_of_the_mean_size": 13.4, "mean_absolute_difference_in_changes_between_members_as_percent_of_their_mean_size": 33.3}}}, {"quantity": "the top's height over the separated reactants, with the site neutral, any molecule in the gas and any carrier at the band edge of Si, in eV", "methods_and_checks": ["Plane-wave PAW DFT, with waves that fade out about a cutoff of 510 eV and end at 561, the one k-point (¼, ¼, ¼) and 0.01 eV of Gaussian smearing. A learned potential proposed each route, and r²SCAN and HSE06 each relaxed its ends and its elastic band, unless a member's note says otherwise. The other hybrids are single points on HSE06's path, and the other functionals on r²SCAN's. Each member has its own lowest route, so the partner atoms can differ, as well as what the series changes. A route has a start and an end. Each is this route's own local minimum, with the reactants or the products side by side, and their lowest form can lie well under it. A site alone was relaxed once from the clean stack's structure, with no search for lower forms. Against 10 measured activation energies of H₂'s reaction with dangling bonds and of the H's loss, with zero-point terms, HSE06 was 0.35 eV off on average (16% of their size). That missed our marks, but beat predicting no change between like cases. The others' mean misses were: HISS 0.36 eV (17%), r²SCAN 0.39 eV (18%). At the Si and Ge of a channel, its barriers counted from H₂ in the gas were on average 0.33 eV too low (21%), and its energies to free an H atom 0.48 eV too high (18%). Some of the measured barriers count from H₂ dissolved in the oxide, which could move that first error by 0.1 eV (6%) either way. Those are all in Si, SiGe, SiC or SiO₂, and no other material's, passivant's or step's energy was checked."], "members": [{"member": "a dangling bond on Si, backed by three Si (a centre of the Pb family), at H119, 0.8 Å into the Si from interface 1, Si(001) under Si₂N₂O", "note": "In HSE06 and r²SCAN the H that is given off ends bonded to Si118, and not as a free atom. In HSE06 and r²SCAN the program warned that an end may lie above its minimum, which would make the barrier from it too low. In HSE06 the path dips at least 0.18 eV under its start on that side of the top, so the barrier from that dip is higher. In r²SCAN the path dips at least 0.19 eV under its start on that side of the top, so the barrier from that dip is higher.", "HSE06": 1.27, "HISS": 1.34, "r²SCAN+rVV10": 0.88, "RPBE": 1.54}, {"member": "a dangling bond on Si, backed by three Si, at H120, 1.0 Å into the Si from interface 2, Si(001) under Si₂N₂O", "note": "In HSE06 and r²SCAN the H that is given off ends bonded to Si2, and not as a free atom. In HSE06 the program warned that an end may lie above its minimum, which would make the barrier from it too low."}, {"member": "a dangling bond on Si, backed by two N and one O, at H176, 3.4 Å into the amorphous Si₂N₂O from interface 2, Si(001) under Si₂N₂O", "note": "In HSE06 and r²SCAN the H that is given off ends bonded to Si10, and not as a free atom. In HSE06 and r²SCAN the program warned that an end may lie above its minimum, which would make the barrier from it too low. In HSE06 the path passes a well of at least 0.96 eV, so it is more than one step, and only one of its tops was climbed. In HSE06 the path dips at least 0.32 eV under its start on that side of the top, so the barrier from that dip is higher. In r²SCAN the path from the start has to climb at least 1.47 eV out of a well past the top, which is more than its barrier. So no rate is given that way. In r²SCAN the path passes a well of at least 1.47 eV, so it is more than one step, and only one of its tops was climbed. In r²SCAN another route's start, with the reactants placed otherwise, lies 0.18 eV under this one's, so the barrier from there is that much higher.", "HSE06": 1.53, "HISS": 1.64, "LC-ωPBE": 1.72, "r²SCAN": 1.06, "r²SCAN+rVV10": 0.88, "RPBE": 1.62}, {"member": "a dangling bond on Si, backed by two N and one O, at H178, 3.5 Å into the amorphous Si₂N₂O from interface 1, Si(001) under Si₂N₂O", "note": "In HSE06 and r²SCAN the H that is given off ends bonded to Si197, and not as a free atom. In HSE06 and r²SCAN the program warned that an end may lie above its minimum, which would make the barrier from it too low.", "HSE06": 1.09, "HISS": 1.12, "LC-ωPBE": 1.08, "r²SCAN": 0.79, "r²SCAN+rVV10": 0.62, "RPBE": 1.36}]}, {"quantity": "the reaction energy between the separated reactants and products, in eV", "methods_and_checks": ["Plane-wave PAW DFT, with waves that fade out about a cutoff of 510 eV and end at 561, the one k-point (¼, ¼, ¼) and 0.01 eV of Gaussian smearing. A learned potential proposed each route, and r²SCAN and HSE06 each relaxed its ends and its elastic band, unless a member's note says otherwise. The other hybrids are single points on HSE06's path, and the other functionals on r²SCAN's. Each member has its own lowest route, so the partner atoms can differ, as well as what the series changes. A route has a start and an end. Each is this route's own local minimum, with the reactants or the products side by side, and their lowest form can lie well under it. A site alone was relaxed once from the clean stack's structure, with no search for lower forms. Against 10 measured activation energies of H₂'s reaction with dangling bonds and of the H's loss, with zero-point terms, HSE06 was 0.35 eV off on average (16% of their size). That missed our marks, but beat predicting no change between like cases. The others' mean misses were: HISS 0.36 eV (17%), r²SCAN 0.39 eV (18%). At the Si and Ge of a channel, its barriers counted from H₂ in the gas were on average 0.33 eV too low (21%), and its energies to free an H atom 0.48 eV too high (18%). Some of the measured barriers count from H₂ dissolved in the oxide, which could move that first error by 0.1 eV (6%) either way. Those are all in Si, SiGe, SiC or SiO₂, and no other material's, passivant's or step's energy was checked."], "members": [{"member": "a dangling bond on Si, backed by three Si (a centre of the Pb family), at H119, 0.8 Å into the Si from interface 1, Si(001) under Si₂N₂O", "note": "In HSE06 and r²SCAN the H that is given off ends bonded to Si118, and not as a free atom. In HSE06 and r²SCAN the program warned that an end may lie above its minimum, which would make the barrier from it too low. In HSE06 the path dips at least 0.18 eV under its start on that side of the top, so the barrier from that dip is higher. In r²SCAN the path dips at least 0.19 eV under its start on that side of the top, so the barrier from that dip is higher.", "HSE06": 0.61, "HISS": 0.47, "LC-ωPBE": 0.43, "r²SCAN": 0.49, "r²SCAN+rVV10": 0.39, "RPBE": 0.97}, {"member": "a dangling bond on Si, backed by three Si, at H120, 1.0 Å into the Si from interface 2, Si(001) under Si₂N₂O", "note": "In HSE06 and r²SCAN the H that is given off ends bonded to Si2, and not as a free atom. In HSE06 the program warned that an end may lie above its minimum, which would make the barrier from it too low.", "HSE06": 0.61, "HISS": 0.48, "LC-ωPBE": 0.43, "r²SCAN": 0.5, "r²SCAN+rVV10": 0.41, "RPBE": 0.96}, {"member": "a dangling bond on Si, backed by two N and one O, at H176, 3.4 Å into the amorphous Si₂N₂O from interface 2, Si(001) under Si₂N₂O", "note": "In HSE06 and r²SCAN the H that is given off ends bonded to Si10, and not as a free atom. In HSE06 and r²SCAN the program warned that an end may lie above its minimum, which would make the barrier from it too low. In HSE06 the path passes a well of at least 0.96 eV, so it is more than one step, and only one of its tops was climbed. In HSE06 the path dips at least 0.32 eV under its start on that side of the top, so the barrier from that dip is higher. In r²SCAN the path from the start has to climb at least 1.47 eV out of a well past the top, which is more than its barrier. So no rate is given that way. In r²SCAN the path passes a well of at least 1.47 eV, so it is more than one step, and only one of its tops was climbed. In r²SCAN another route's start, with the reactants placed otherwise, lies 0.18 eV under this one's, so the barrier from there is that much higher.", "HSE06": 0.1, "HISS": -0.09, "LC-ωPBE": -0.02, "r²SCAN": -0.01, "r²SCAN+rVV10": -0.11, "RPBE": 0.67}, {"member": "a dangling bond on Si, backed by two N and one O, at H178, 3.5 Å into the amorphous Si₂N₂O from interface 1, Si(001) under Si₂N₂O", "note": "In HSE06 and r²SCAN the H that is given off ends bonded to Si197, and not as a free atom. In HSE06 and r²SCAN the program warned that an end may lie above its minimum, which would make the barrier from it too low.", "HSE06": -0.65, "HISS": -0.8, "LC-ωPBE": -0.75, "r²SCAN": -0.74, "r²SCAN+rVV10": -0.83, "RPBE": -0.22}], "agreement": {"margin": 0.05, "all methods": {"on_each_member's_sign": {"agree": 3, "disagree": 1}, "on_each_pair's_order": {"agree": 5, "disagree": 0, "too_close_to_tell": 1}}, "HISS against HSE06": {"on_each_member's_sign": {"agree": 3, "disagree": 1}, "on_each_pair's_order": {"agree": 5, "disagree": 0, "too_close_to_tell": 1}, "mean_difference": -0.153, "mean_absolute_difference_as_percent_of_the_mean_size": 31.0, "mean_absolute_difference_in_changes_between_members_as_percent_of_their_mean_size": 4.4}, "LC-ωPBE against HSE06": {"on_each_member's_sign": {"agree": 3, "disagree": 0, "too_close_to_tell": 1}, "on_each_pair's_order": {"agree": 5, "disagree": 0, "too_close_to_tell": 1}, "mean_difference": -0.145, "mean_absolute_difference_as_percent_of_the_mean_size": 29.4, "mean_absolute_difference_in_changes_between_members_as_percent_of_their_mean_size": 7.0}, "r²SCAN against HSE06": {"on_each_member's_sign": {"agree": 3, "disagree": 0, "too_close_to_tell": 1}, "on_each_pair's_order": {"agree": 5, "disagree": 0, "too_close_to_tell": 1}, "mean_difference": -0.107, "mean_absolute_difference_as_percent_of_the_mean_size": 21.8, "mean_absolute_difference_in_changes_between_members_as_percent_of_their_mean_size": 2.1}, "r²SCAN+rVV10 against HSE06": {"on_each_member's_sign": {"agree": 3, "disagree": 1}, "on_each_pair's_order": {"agree": 5, "disagree": 0, "too_close_to_tell": 1}, "mean_difference": -0.202, "mean_absolute_difference_as_percent_of_the_mean_size": 41.1, "mean_absolute_difference_in_changes_between_members_as_percent_of_their_mean_size": 3.0}, "RPBE against HSE06": {"on_each_member's_sign": {"agree": 4, "disagree": 0}, "on_each_pair's_order": {"agree": 5, "disagree": 0, "too_close_to_tell": 1}, "mean_difference": 0.427, "mean_absolute_difference_as_percent_of_the_mean_size": 86.8, "mean_absolute_difference_in_changes_between_members_as_percent_of_their_mean_size": 17.0}}}]}